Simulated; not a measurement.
{"formula": "InPS4", "space_group": "C2/m", "property": "band gap", "method": {"name": "HSE06, without phonons or spin–orbit coupling, but for the values that name the coupling", "program": "dft", "known_error": "In our tests on 150 semiconductors to which it gave 1 to 4 eV, HSE06 missed the measured gap by 0.3 eV on average, and was up to about 1 eV too narrow in ionic ones."}, "notes": ["HSE06's band edges were sought on its k-mesh, at points where the ground state's bands lie at or near their edges, and where its own levels pointed to a narrower gap. So a place that symmetry doesn't fix is usually taken from those bands, and is only rough.", "Coordinates of k are in the reciprocal axes of the conventional cell."], "caution": "The crystal's structure or ground state is in some doubt; see the notes after the results.", "structure": {"cell": {"a": 11.18, "b": 8.024, "c": 6.104, "beta": 93.38}, "sites": [["In", "4g", 0, 0.2462, 0], ["P", "4i", 0.2004, 0, 0.829], ["S", "4i", 0.1488, 0, 0.1489], ["S", "4i", 0.3855, 0, 0.7899], ["S", "8j", 0.1366, 0.2129, 0.6838]], "relaxed_in": "r²SCAN+rVV10", "starting_structure": "a calculated one from the Open Quantum Materials Database"}, "values": {"band_gap_eV": 2.32, "gap_type": "indirect", "valence_top_at": "zone-boundary point k = (1, 0, −0.5)", "conduction_bottom_at": "zone-boundary point k = (0, 0, 0.5)", "least_direct_gap_eV": 2.54, "least_direct_gap_at": "near k = (0.04, 0, 0.02)", "band_gap_with_spin_orbit_eV": 2.32}, "measured": ["Measured on InPS4 (I-4): band gap 3.44 eV."], "ground_state": {"method": "r²SCAN+rVV10", "program": "dft", "energy_above_hull_meV_per_atom": 13, "band_gap_eV": 1.69, "magnetic_order": "none"}, "notes_on_the_results": {"notes": ["Spin–orbit coupling doesn't change the gap in r²SCAN on this structure, and so is taken not to change HSE06's.", "The remaining notes are on the crystal's structure and ground state.", "Another structure of this formula, a measured one (COD 2106498) in space group I-4, lies 12 meV per atom below the crystal."]}, "run_times": {"this_property": ["HSE06 single point with band energies (12 atoms, 36 k-points, bands at 6 k-points): 21 s on 16 vCPUs (AMD EPYC).", "r²SCAN single point, 2 runs (12 atoms): 11 s (32 k-points) and 16 s (144 k-points) on 4 vCPUs (AMD EPYC).", "r²SCAN single point with band energies (12 atoms, 32 k-points, bands at 76 k-points): 8 s on 16 vCPUs (AMD EPYC).", "r²SCAN single point with band energies, 2 runs (12 atoms, 32 k-points): 13 s (bands at 41 k-points) and 13 s (bands at 45 k-points) on 4 vCPUs (AMD EPYC).", "r²SCAN+SOC single point with band energies (12 atoms, 32 k-points, with a search for the band edges over many further k-points): 13 s on 16 vCPUs (AMD EPYC).", "Together these used 15 vCPU-minutes.", "Of these, the runs added for a study of the band edges with spin–orbit coupling (methods run: r²SCAN, r²SCAN+SOC) used 9.1 vCPU-minutes.", "A calculation may also rest on runs that weren't added for it."]}}